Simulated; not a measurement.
{"film": "amorphous In–Ga oxide (In:Ga = 3:1)", "defect": "an oxygen vacancy", "method": "Plane-wave PAW DFT in VASP 6.6.1, with the potentials In_d, Ga_d_GW, Zn, O and H, at 450 eV, in a periodic amorphous cell of about 72 metal atoms, made self-consistent at the one k-point (¼, ¼, ¼). Each run begins with a rough one in PBEsol, which in a charged cell gives a BRMIX warning, as it starts from neutral atoms. Every run is a single point at a structure that r²SCAN relaxed in our DFT code, in a cell that a learned potential had quenched. A defect's structure is a minimum from a search about one site. It needn't be the lowest there, nor its charge the stable one. The cell has one defect for about 100 O, and a uniform background cancels any charge. Its O are matched to the perfect film's by the least movement, which also names any vacant site, and a distance from the defect is from the nearest of that site and its H. r²SCAN and LAK are meta-GGAs, and HSE06 is a screened hybrid. A quadrupole coupling, as NMR sees it, is C_Q = eQV_zz/h, where V_zz is the largest principal value in size of the electric field gradient at the nucleus, with the atoms at rest and no spin. η is that tensor's asymmetry, from 0 to 1, and near 1 the sign of C_Q means little. Q is 2.85783 for ²H, −25.58 for ¹⁷O, 772 for ¹¹⁵In, 107 for ⁷¹Ga and 122 for ⁶⁷Zn, in mb (Pyykkö, Mol. Phys. 116, 1328, 2018), the last good to 8%. The cores are frozen, so their polarisation is left out. The atoms described are any H, any hydroxyl's O, the nearest metal to any H on metal and, where electrons are trapped, the nearby metal or pair of metals whose spheres gain most s electrons in r²SCAN. Beside an H, those must also match the metals that hold the electrons in our DFT code. If that leaves no O or no metal, the most changed one is added, which is that within 4 Å whose 1s level the defect moves most, up or down. In, Ga and Zn count as bonded to O within 2.65, 2.35 and 2.5 Å, and to H within 2.45, 2.2 and 2.25, and H to O within 1.3.", "film's_making": "The film is modelled by 8 cubic, periodic and stoichiometric cells of 180 atoms, with no surface and no hydrogen of their own. A learned potential cooled each from a melt, at 10 K/ps from 1,900 to 700 K, at no pressure. r²SCAN relaxed the cells to zero pressure, though a cube keeps a shear stress of about 1 GPa, and aged them: it put a vacancy (neutral, and +2) or a proton at each O, or a hydride beside each metal atom, relaxed, undid that and relaxed again, and kept any form that was over 0.04 eV lower with no O–O or metal–metal bond. A wider search can still find lower ones. A sputtered or ALD film isn't made so, and its structure may differ.", "known_errors": "Against PySCF's r²SCAN with all electrons in 11 small molecules, the gradients at In, Ga and Zn were on average 10 to 12% too small with the usual potentials, and 2 to 4% with semicore ones, which free the next s and p shells. With either they were about 4% too small at O, and 3% too large at H. In four cells of amorphous InGaZnO₄, semicore potentials raised In's by 10%, Ga's by 9% and Zn's by 4%. No value here is corrected for that. In five defects' cells with the usual potentials, a cutoff of 600 eV or four k-points moved an element's in r²SCAN by under 1% on average. No larger cell was tried, and no second code has repeated a film.", "lab_check": "Against seven measured couplings of Zn, Ga and O in crystalline oxides and hydroxides, r²SCAN's median miss was 20%, which misses our bar of 15%, LAK's 20% and HSE06's 18%. r²SCAN's were 20 to 26% too small at three Ga, 43% at the one Zn, and up to 17% too large at three O. With semicore potentials, which we tried afterwards, its median miss was 18%. We found none at In or H, or in a film.", "series": "Quadrupole couplings: oxygen vacancies in amorphous In–Ga oxide (In:Ga = 3:1)", "cell": {"name": "cell 2, site 74", "atoms_with_no_defect": "In54 Ga18 O108", "side_Å": 13.36, "film's_density_g/cm³": 6.51}, "charge": "+2", "metals_about_the_vacant_site_in_the_perfect_film": "In4", "atoms_within_4_Å_of_the_defect_or_described_below,_by_their_numbers_in_this_cell,_xyz_in_Å": "the vacant site: 0.00 0.00 0.00; O 134: -0.87 -1.33 -1.46; In 29: 1.13 1.97 0.28; In 21: 0.86 -0.37 -2.10; O 107: -0.23 1.56 1.79; In 35: -0.85 -0.44 2.30; O 171: -2.52 0.31 1.07; O 104: -0.46 -2.30 1.49; O 161: 1.62 1.62 -1.68; In 14: -2.80 -0.77 -0.75; O 178: 2.52 -1.23 -1.11; O 131: 2.70 1.04 1.27; O 114: -0.57 3.07 -0.62; In 31: -2.07 2.30 0.77; In 11: 3.35 -0.86 0.77; O 177: -0.24 0.97 -3.43; O 167: -3.02 0.97 -1.70; Ga 68: -0.87 -3.12 -1.88; Ga 69: 1.11 -3.00 2.16; O 124: 2.41 -1.71 2.55", "about_this_form": ["The film doesn't go back once this defect is undone, so its changes include a lasting rearrangement."], "nuclei": [{"nucleus": "¹⁷O of atom 134", "is": "the most changed O within 4 Å", "neighbours_(and_how_many_O_each_metal_has)": "Ga at 1.84 Å (4 O), In at 2.08 Å (5 O), In at 2.13 Å (5 O)", "from_the_defect_Å": 2.16, "in_the_perfect_film": "Ga at 1.79 Å (4 O), In at 2.08 Å (5 O), In at 2.12 Å (6 O)", "moved_from_there_Å": 0.62, "in_the_perfect_film_in_r²SCAN": {"C_Q_MHz": 4.57, "η": 0.54}, "C_Q_MHz": {"r²SCAN": 5.99, "LAK": 5.55, "HSE06": 6.25}, "η": {"r²SCAN": 0.16, "LAK": 0.14, "HSE06": 0.18}}, {"nucleus": "¹¹⁵In of atom 14", "is": "the most changed metal within 4 Å", "neighbours": "O at 2.00, 2.01, 2.13, 2.14 and 2.55 Å; nearest metal Ga at 3.24 Å", "from_the_defect_Å": 3.0, "in_the_perfect_film": "O at 2.05, 2.08, 2.08, 2.15 and 2.23 Å; nearest metal In at 3.13 Å", "moved_from_there_Å": 0.76, "in_the_perfect_film_in_r²SCAN": {"C_Q_MHz": 183, "η": 0.35}, "C_Q_MHz": {"r²SCAN": -412, "LAK": -410, "HSE06": -436}, "η": {"r²SCAN": 0.37, "LAK": 0.36, "HSE06": 0.37}}], "other_atoms_within_4_Å": {"columns": "the atom (and its neighbours), its distance from the defect in Å, C_Q in MHz in the perfect film in r²SCAN, the same here in r²SCAN, LAK and HSE06, and η here in r²SCAN", "rows": ["In 29 (5 O, was 6 O) 2.29 74 155 154 166 0.59", "In 21 (5 O, was 6 O) 2.30 -195 -106 -105 -113 0.87", "O 107 (In4) 2.38 1.94 2.92 2.78 3.01 0.53", "In 35 (5 O, was 6 O) 2.49 166 135 132 139 0.66", "O 171 (In4) 2.75 -2.71 -2.10 -1.93 -2.27 0.58", "O 104 (In2Ga) 2.78 5.55 5.41 5.05 5.64 0.28", "O 161 (In4) 2.85 -2.56 3.16 3.01 3.24 0.91", "O 178 (In3, was In4) 3.02 3.41 5.46 5.02 5.70 0.22", "O 131 (In3) 3.16 4.97 5.69 5.26 5.92 0.36", "O 114 (In4) 3.18 4.41 4.11 3.81 4.38 0.40", "In 31 (5 O) 3.19 198 201 198 210 0.95", "In 11 (5 O) 3.54 -282 166 164 174 0.80", "O 177 (In4) 3.57 -2.60 -2.80 -2.67 -2.90 0.13", "O 167 (In3) 3.60 4.89 4.66 4.36 4.89 0.33", "Ga 68 (4 O) 3.74 15.5 13.1 13.0 13.8 0.21", "Ga 69 (4 O) 3.86 17.9 19.0 19.1 19.5 0.39", "O 124 (In3Ga) 3.91 2.54 2.39 2.22 2.52 0.63"]}, "run_times": ["r²SCAN ground state, with core levels and field gradients, in VASP, 2 runs (179 to 180 atoms): 739 to 822 s each on 16 vCPUs (AMD EPYC).", "LAK ground state, with core levels and field gradients, in VASP (179 atoms): 961 s on 16 vCPUs (AMD EPYC).", "HSE06 ground state, with core levels and field gradients, in VASP (179 atoms): 2,781 s on 16 vCPUs (AMD EPYC)."]}